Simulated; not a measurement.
{"formula": "IrGaAl4", "space_group": "I4_1/amd", "property": "electric field gradients and quadrupole couplings", "method": {"name": "r²SCAN", "program": "our DFT code", "known_error": "These runs use's own PAW data, which differ from the ground state's."}, "notes": ["The gradients are for atoms at rest. Vzz is the tensor's principal value of largest size. A coupling is the size of eQVzz/h, for the isotope's tabulated quadrupole moment Q (Stone, IAEA, INDC(NDS)-0833, 2021).", "Spin–orbit coupling is left out, which can move the gradients at and beside Ir. In our tests it moved some heavy elements' by next to nothing, and Bi's in Bi₂Se₃ by over half."], "caution": "Some of these results are doubtful; see the notes after them.", "values": {"sites": {"Ir": {"Vzz_1e21_V_per_m2": 0.4, "asymmetry": 0.0, "Vzz_axis": "along c", "isotope": "191Ir", "quadrupole_coupling_size_MHz": 7.81, "highest_NQR_line_MHz": 3.9}, "Ga": {"Vzz_1e21_V_per_m2": 1.03, "asymmetry": 0.0, "isotope": "69Ga", "quadrupole_coupling_size_MHz": 4.25, "highest_NQR_line_MHz": 2.13}, "Al": {"Vzz_1e21_V_per_m2": -2.53, "asymmetry": 0.81, "isotope": "27Al", "quadrupole_coupling_size_MHz": 8.96, "highest_NQR_line_MHz": 2.44}}}, "structure": {"origin_choice": 2, "cell": {"a": 5.962, "c": 11.786}, "sites": [["Ir", "4a", 0, 0.75, 0.125], ["Ga", "4b", 0, 0.25, 0.375], ["Al", "16f", 0.233, 0, 0]], "relaxed_in": "r²SCAN", "starting_structure": "a calculated one from the Alexandria database"}, "ground_state": {"method": "r²SCAN", "program": "our DFT code", "energy_above_hull_meV_per_atom": 14, "magnetic_order": "none"}, "repeats": [{"of": "a calculation of field gradients", "report": ["Electric field gradients at Ir, by VASP in r²SCAN, for the crystal at rest. Vzz is the tensor's principal value of largest size, in 10²¹ V/m², and η its asymmetry. C_Q is the size of eQVzz/h, for ¹⁹¹Ir, which has spin 3/2 and Q = +816 mb. Every atom is held where it was in our DFT code's calculation of the field gradients.", "Ir: Vzz = +0.65 along c and η = 0, so ¹⁹¹Ir has C_Q = 12.8 MHz and its NQR line at 6.42 MHz.", "Vzz at other sites: Ga +0.99, Al −2.40 (with η = 0.83, so of unsure sign).", "Spin–orbit coupling is left out, which can move the gradients at and beside Ir.", "The number of sites follows from the structure, which the repeat holds, so it isn't checked.", "In our repeats of about 150 crystals, VASP's gradients of over 10²¹ V/m² at Os to Hg differed in size from those of our DFT code by a median 19%, and were the larger four times in five."]}], "notes_on_the_results": {"notes": ["By Löwdin's projections in our DFT code, Ir's d orbitals hold 8.30 electrons, and dxy + dx²−y² − (dxz + dyz)/2 − dz² is −0.01, with z along the axis of Vzz. These counts move charge from anions to cations, so they compare only between sites with like neighbours, and to about 0.03 electron. A positive imbalance makes Vzz more positive, but uneven p orbitals, which aren't counted, often outweigh it.", "The gradient at Ir is less sure than the known error says.", "At Ga and Al, a coarser mesh of k-points may change the gradient by up to a quarter, or by 0.04 × 10²¹ V/m² where it is small.", "Where the asymmetry is near 1, Vzz's sign and axis say little."]}, "run_times": {"this_property": ["Our DFT code, r²SCAN single point with electric field gradients (12 atoms, 972 k-points): 58 s on 4 vCPUs (Intel Xeon).", "Our DFT code, r²SCAN single point with electric field gradients on a coarser k-mesh as a check (12 atoms, 432 k-points): 15 s on 4 vCPUs (Intel Xeon).", "Our DFT code, r²SCAN single point (12 atoms, 432 k-points): 19 s on 4 vCPUs (AMD EPYC).", "Together these used 6.1 vCPU-minutes."]}}